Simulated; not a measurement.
{"formula": "Mg6Sn2Ge", "space_group": "Immm", "property": "elastic stiffness", "method": {"name": "r²SCAN, from the stresses under strains of about 1% with the atoms relaxed, at 0 K", "program": "dft", "known_error": "In our tests of r²SCAN on semiconductors and insulators without moments, the bulk modulus was typically 6% from the measured one (167 crystals), and the shear modulus 4%, mostly too high (57). The strained cells have tetrahedra with Blöchl's correction."}, "notes": ["The constants are the independent ones, in Voigt's notation, with x along a and y in the plane of a and b.", "The first three moduli are a polycrystal's, as Hill's means of Reuss's and Voigt's bounds, and they give the sound speeds and the Debye temperature. The hydrostatic bulk modulus is a single crystal's, in the limit of zero pressure. The minimum conductivity is Cahill's estimate of what vibrations alone would carry in the same solid fully disordered, at high temperature, and isn't the crystal's.", "An elastically stable crystal can still have unstable vibrations.", "The values leave out spin–orbit coupling.", "The remaining notes are on the crystal's structure and ground state.", "With spin–orbit coupling a gap in r²SCAN is usually too narrow, so it needn't be nearer the real one than the gap without."], "caution": "The crystal's structure or ground state is in some doubt; see the notes after the results.", "values": {"bulk_modulus_GPa": 48.9, "shear_modulus_GPa": 39.4, "young_modulus_GPa": 93.2, "poisson_ratio": 0.18, "elastically_stable": true, "elastic_constants_GPa": {"C11": 102, "C12": 25.4, "C13": 18.2, "C22": 97.9, "C23": 24.6, "C33": 104, "C44": 42.4, "C55": 35.9, "C66": 40.8}, "density_g_per_cm3": 3.46, "hydrostatic_bulk_modulus_GPa": 48.9, "bulk_modulus_bounds_GPa": [48.9, 48.9], "shear_modulus_bounds_GPa": [39.3, 39.5], "universal_anisotropy_index": 0.03, "bulk_over_shear_modulus": 1.24, "young_moduli_along_x_y_z_GPa": [93.6, 87.6, 96.5], "linear_compressibilities_along_x_y_z_per_TPa": [6.95, 6.7, 6.8], "longitudinal_sound_speed_km_per_s": 5.41, "transverse_sound_speed_km_per_s": 3.38, "mean_sound_speed_km_per_s": 3.72, "debye_temperature_K": 382, "minimum_lattice_thermal_conductivity_W_per_m_K": 0.81}, "structure": {"cell": {"a": 4.691, "b": 6.639, "c": 14.049}, "sites": [["Mg", "4g", 0, 0.2618, 0], ["Mg", "8l", 0, 0.2435, 0.3393], ["Sn", "4i", 0, 0, 0.1662], ["Ge", "2c", 0.5, 0.5, 0]], "relaxed_in": "r²SCAN", "starting_structure": "a calculated one from the Alexandria database"}, "ground_state": {"method": "r²SCAN", "program": "dft", "energy_above_hull_meV_per_atom": 9, "magnetic_order": "none"}, "notes_on_the_results": {"notes": ["The remaining notes are on the crystal's structure and ground state.", "In r²SCAN, a gap as narrow as this crystal's is often half the real one, or less."]}, "run_times": {"this_property": ["r²SCAN relaxation in a fixed cell for the elastic constants, 6 runs (9 atoms, 15×15×15 k-mesh): from 55 s to 84 s (both of those: 3 steps) on 16 vCPUs (AMD EPYC), summing to 6.9 min."]}}